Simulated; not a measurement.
{"formula": "BeTe", "space_group": "P6_3mc", "property": "point defect", "of": {"defect": "interstitial Be"}, "method": {"name": "r²SCAN supercell at one k-point, searched from several starting structures in PBEsol, corrected for its size, and set against HSE06's band edges", "program": "VASP 6.6.1, with our DFT code for the band edges and the permittivity, and pydefect 0.10.1 for the correction"}, "notes": ["Charges from +2 to −4 were calculated, in a supercell of 48 atoms whose images lie 10.3 Å apart. There, at one mean-value k-point, away from Γ, VASP relaxed 19 defect structures with PBEsol, and then, with r²SCAN, the best at each charge that the defect held. A relaxation stops, often at its first step in the second functional, once it is predicted to gain under 4 meV more in the first or 8 meV in the second, and that gain is counted. One that runs out of steps may have up to 50 meV left. The size correction (after Kumagai and Oba) uses a static permittivity of 7.9 to 8.3 by axis.", "The remaining notes are on the crystal's structure and ground state.", "The gap in r²SCAN is typically 20 to 30% too narrow, by our tests.", "With spin–orbit coupling a gap in r²SCAN is usually too narrow, so it needn't be nearer the real one than the gap without."], "caution": "Some of these results are doubtful; see the notes after them.", "structure": {"cell": {"a": 3.987, "c": 6.582}, "sites": [["Be", "2b", "1/3", "2/3", 0], ["Te", "2b", "1/3", "2/3", 0.3736]], "relaxed_in": "r²SCAN", "starting_structure": "a calculated one from the Materials Project"}, "values": {"host_band_gap_eV": 2.92, "stable_charges": [2, 1, 0, -1, -2, -3], "transition_levels": [{"charges": "+2/+1", "above_valence_band_eV": 1.22, "below_conduction_band_eV": 1.69}, {"charges": "+1/0", "above_valence_band_eV": 1.74, "below_conduction_band_eV": 1.18}, {"charges": "0/-1", "above_valence_band_eV": 2.08, "below_conduction_band_eV": 0.84}, {"charges": "-1/-2", "above_valence_band_eV": 2.7, "below_conduction_band_eV": 0.21}, {"charges": "-2/-3", "above_valence_band_eV": 2.91, "below_conduction_band_eV": 0.01}], "formation_energy_with_fermi_level_at_valence_band_top_eV": {"+2": 1.15, "+1": 2.37, "0": 4.11, "-1": 6.18, "-2": 8.88, "-3": 11.79, "-4": 15.46}, "formation_energy_with_fermi_level_in_mid_gap_eV": 3.83, "growth_for_these_energies": {"favours_the_defect": "most", "chemical_potentials_from_elements_at_0_K_eV": {"Be": 0.0}, "in_equilibrium_with": ["elemental Be"]}, "opposite_growth": {"chemical_potentials_from_elements_at_0_K_eV": {"Be": -0.92}, "in_equilibrium_with": ["elemental Te"], "adds_to_formation_energy_eV": 0.92}, "unpaired_electrons": {"+2": 0, "+1": 1, "0": 0, "-1": 1, "-2": 0, "-3": 1}, "capture_of_a_carrier": {"charge_before": 2, "captures": "electron", "zero_phonon_line_eV": 1.69, "relaxation_energy_eV": 0.8, "mean_phonon_energy_meV": null, "huang_rhys_factor": null, "classical_barrier_to_nonradiative_capture_eV": null, "emission_peak_if_radiative_eV": 0.9, "emission_width_at_300_K_eV": 0.48}}, "ground_state": {"method": "r²SCAN", "program": "our DFT code", "energy_above_hull_meV_per_atom": 6, "magnetic_order": "none"}, "notes_on_the_results": {"notes": ["Aligned by the mean electrostatic potential, HSE06's valence-band top lies 0.28 eV below r²SCAN's, and its conduction-band bottom 0.07 eV above r²SCAN's, whose gap is 2.57 eV with the supercell's settings. These values leave out spin–orbit coupling, which narrows the ground state's gap by 0.29 eV. Unless it is said below, a deep level stays put while those edges move, so its depth changes by that edge's shift.", "At a charge of +2, it has 1 Be at 2.14 Å and 4 Te at 2.37 to 2.55 Å. At a charge of +1, with one unpaired electron and 55% of the atoms' spin on one Be, it has 3 Be at 2.34 to 2.46 Å and 3 Te at 2.58 to 2.80 Å. At a charge of 0, it has 3 Be at 2.26 to 2.49 Å and 2 Te at 2.63 to 2.70 Å. At a charge of −1, with one unpaired electron and 50% of the atoms' spin on two Be, it has 4 Be at 2.08 to 2.37 Å and 2 Te at 2.35 to 2.48 Å, and one Be atom has moved 1.4 Å towards it. At a charge of −2, it has 4 Be at 2.07 to 2.29 Å and 1 Te at 2.31 Å, and one Be atom has moved 1.5 Å towards it.", "At a charge of −4 it or the atoms near it can rearrange, but the best such structure that was found misses being stable by 0.75 eV where it comes nearest: it has 5 Be at 2.02 to 2.18 Å and 1 Te at 2.37 Å, and 3 Be atoms have moved 1.0 to 1.3 Å towards it.", "At a charge of +2 the defect can capture an electron from the conduction-band bottom, which frees 1.69 eV. The atoms then rearrange, by 10.2 amu^½ Å in mass-weighted distance, and give 0.80 eV to phonons, so the emission peaks at 0.90 eV. Of that relaxation, 0.04 eV is the correction for the cell's size, mostly for the ions' polarisation beyond it. The motion and its forces are only those within the cell. An atom moves by 1.5 Å or more, so that distance is too long if a like site lies nearer. By the forces that set off that motion, the phonons' mean energy is 12 meV, and so the Huang–Rhys factor is 67. That makes the band 0.23 eV wide at half its height in the cold, and 0.48 eV at 300 K. The two states' parabolas cross 0.25 eV up, which is the classical barrier to capture without light. Any error in HSE06's gap passes into these energies. One pair of parabolas doesn't describe so long a move, so the phonons' energy, the Huang–Rhys factor and the barrier can't be trusted. In our tests in GaN, this method's emission peaks were 0.15 to 0.9 eV too low.", "That near the conduction-band bottom, and at so high a charge, (−1/−2) and (−2/−3) may not lie in the gap at all, given the error of the correction for the cell's size. At a charge of −1 or −2 or −3 the defect has more electrons than its kind usually holds. The extra electrons may be trapped on the host's atoms beside it, and no run shows whether they would be lower if trapped far away.", "The size correction reaches 2.9 eV, so the energy at a charge of −4 is less sure. The level (−2/−3) lies inside r²SCAN's own conduction band, and would leave the gap if it moved with that edge to HSE06's. The charge −2 is stable by only 0.10 eV, which is within this method's error, so it may not be stable at all. Its structure at a charge of −3 isn't described here, and may differ by bonds that are broken or made. Each charge's spin was chosen at a k-point that splits degenerate levels, and in PBEsol unless another came close there, so a higher one may be the true one. Only the nearest neighbours are listed, so longer bonds may be left out. HSE06 often makes so wide a gap too narrow, by a few tenths of an eV or, in the widest, by over 2 eV, so levels may lie further from one edge or both than is given, and one just inside the true gap may be missed. The edges' error also passes into the formation energies of charged states, and of those with a shallow or localised carrier.", "The remaining notes are on the crystal's structure and ground state.", "The crystal lies 6 meV per atom above another structure of this formula, one from the Materials Project in space group F-43m."], "on_the_method": {"known_error": "This sort of defect wasn't checked systematically, but donors' levels deeper than 0.1 eV were 0.4 eV from measured ones on average, and anion vacancies' 0.6 eV; formation energies were 0.5 eV off for Schottky and Frenkel pairs, nearly all in halides, and a like calculation of neutral oxygen vacancies was 0.8 eV off."}}, "run_times": {"this_property": ["Our DFT code, r²SCAN single point (4 atoms, 144 k-points): 3 s on 4 vCPUs (AMD EPYC).", "Our DFT code, HSE06 single point (4 atoms, 144 k-points): 9 s on 16 vCPUs (AMD EPYC).", "Our DFT code, r²SCAN single point with band energies (4 atoms, 320 k-points, bands at 4 k-points): 8 s on 4 vCPUs (AMD EPYC).", "Our DFT code, r²SCAN DFPT Γ-point phonons, permittivity and Born charges with their ground state (4 atoms, 144 k-points, 600-point k-mesh for the density and further k-points of its own for the field's response): 31 s on 4 vCPUs (AMD EPYC).", "pydefect, finite-size charge corrections, 24 runs: 2 to 3 s each on 4 vCPUs, summing to 59 s.", "Its runs, timed or not, include those on the perfect crystal, and any on an element, but not those behind its hull of competing phases."]}}